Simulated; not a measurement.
{"formula": "Zn3BeS4", "space_group": "P-43m", "property": "piezoelectric response", "method": {"name": "r²SCAN, from the Berry phases and stresses of strained cells, the Born charges and the vibrations at Γ, at 0 K", "program": "dft", "known_error": "In our tests of r²SCAN on three crystals like wurtzite, d₃₃ was 2 to 20% from the measured one, and a soft crystal's coefficients, or those whose electrons' and atoms' parts largely cancel, can be much further off."}, "notes": ["The coefficients are the independent ones of one domain, in Voigt's notation, with x along a and y in the plane of a and b. e is for a held strain, and d for a free crystal. Both change sign in the inverted crystal.", "The remaining notes are on the crystal's structure and ground state.", "The gap in r²SCAN is typically 20 to 30% too narrow, by our tests."], "caution": "Some of these results are doubtful; see the notes after them.", "structure": {"cell": {"a": 5.26}, "sites": [["Zn", "3c", 0, 0.5, 0.5], ["Be", "1a", 0, 0, 0], ["S", "4e", 0.2356, 0.2356, 0.2356]], "relaxed_in": "r²SCAN", "starting_structure": "a calculated one from the Alexandria database"}, "values": {"largest_longitudinal_e_C_per_m2": 0.07, "largest_longitudinal_d_pC_per_N": 0.6, "largest_shear_d_pC_per_N": 1.0, "size_of_hydrostatic_d_pC_per_N": 0.0, "largest_longitudinal_g_mV_m_per_N": 8.0, "largest_thickness_coupling_k2_percent": 0.0, "largest_shear_thickness_coupling_k2_percent": 0.1, "largest_clamped_film_e31f_C_per_m2": 0.06, "largest_harvesting_figure_GPa": 0.04, "e_C_per_m2": {"e14": 0.06}, "d_pC_per_N": {"d14": 1.0}, "elastic_constants_GPa": {"C11": 119, "C12": 65.2, "C44": 56.2}}, "ground_state": {"method": "r²SCAN", "program": "dft", "energy_above_hull_meV_per_atom": 20, "magnetic_order": "none"}, "notes_on_the_results": {"notes": ["The longitudinal e is largest in size along [111], at +0.07 C/m². Of that, −0.77 comes from the electrons with the atoms held, and +0.84 from the atoms' shifts, to which the vibration at 258 cm⁻¹ (53% Zn and 45% S, by kinetic energy) gives +0.47.", "A plate's most nearly longitudinal thickness vibration has a coupling k² of under 0.1%, however the plate is cut. A shear thickness vibration's k² is up to 0.1%, with the normal along [110]. Its motion is along (x, y, z) = (0.00, 0.00, 1.00), with an e of 0.06 C/m² in size and a stiffness at zero field of 56.2 GPa. The static permittivity along that normal is 8.3.", "In a film that its substrate holds in the plane, the transverse coefficient e₃₁,f, which is the charge on its faces for a stretch in the plane, is up to 0.06 C/m² in size, with the film's normal along [001]. With that normal, e₃₁,f is −0.06 C/m² for a stretch along (x, y, z) = (0.71, −0.71, 0.00), against +0.06 for one across that. Of the −0.06, +0.67 comes from the electrons with the atoms held, and −0.73 from the atoms' shifts, to which the vibration at 258 cm⁻¹ (53% Zn and 45% S, by kinetic energy) gives −0.41. The harvesting figure e₃₁,f²/ε is under 0.1 GPa.", "In size, the largest longitudinal d is 0.6 pC/N, along [111]. The largest voltage coefficient g of a plate with electrodes on its faces, which is d over the free crystal's permittivity, both along its normal, is 8.0 mV m/N, along [111]. The largest shear coefficient of any cut is 1.0 pC/N in size, with the field along [001], and the shear in the plane normal to the field. The crystal isn't polar, so an equal pressure on all sides gives no polarisation.", "No total e here reaches 0.1 C/m², and two programs' values can differ by 0.02 C/m², so e and the figures that follow from it are rough."]}, "run_times": {"this_property": ["r²SCAN DFPT Γ-point phonons, permittivity and Born charges with their ground state (8 atoms, 54 k-points, further k-points of its own for the field's response): 73 s on 4 vCPUs (Intel Xeon).", "r²SCAN single point with Berry-phase polarisation, 3 runs (8 atoms, 5×5×5 k-mesh): 8 to 11 s each on 4 vCPUs (Intel Xeon), summing to 30 s.", "Together these used 6.9 vCPU-minutes."]}}